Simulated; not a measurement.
{"formula": "RbBF4", "space_group": "Pnma", "property": "refractive index and optical absorption", "method": {"name": "r²SCAN by independent particles, moved to HSE06's gap, without excitons, local fields, phonons or spin–orbit coupling", "program": "our DFT code", "known_error": "In our tests on 54 crystals with direct gaps over 1.2 eV, it missed the refractive index measured below the gap by 3% on average, while Abbe numbers were about a quarter too high, and absorption near the edge was often only half the measured."}, "notes": ["The onsets rest on HSE06's gap, which is too narrow in such halides, and leave out excitons, which lower a real edge and so take back part of that error. In our tests on five, that gap lay from 1.5 eV under the measured edge of absorption to 0.3 above it.", "The remaining notes are on the crystal's structure and ground state.", "The gap of a halide in r²SCAN is typically 25 to 35% too narrow, by our tests."], "caution": "The crystal's structure or ground state is in some doubt; see the notes after the results.", "values": {"refractive_index_at_long_wavelengths": 1.36, "electronic_permittivity": 1.85, "refractive_index_at_589_nm": 1.36, "birefringence_at_long_wavelengths": 0.002, "birefringence_at_589_nm": 0.002, "abbe_number": 140, "onset_of_direct_absorption_at_1_per_μm_eV": 11.0, "onset_above_band_gap_eV": 0.67, "onset_of_direct_absorption_at_10_per_μm_eV": 11.51, "direct_absorption_at_589_nm_per_μm": 0, "efficiency_of_an_ideal_solar_cell_0.5_μm_thick_by_direct_absorption_percent": 0.0}, "measured": ["Measured: refractive index 1.333 (at 589 nm)."], "structure": {"cell": {"a": 9.089, "b": 5.514, "c": 7.246}, "sites": [["Rb", "4c", 0.1858, 0.25, 0.1601], ["B", "4c", 0.0617, 0.25, 0.6934], ["F", "4c", 0.173, 0.25, 0.5599], ["F", "4c", 0.4228, 0.25, 0.8882], ["F", "8d", 0.0772, 0.0428, 0.8057]], "relaxed_in": "r²SCAN", "starting_structure": "a calculated one from the Materials Project"}, "ground_state": {"method": "r²SCAN", "program": "our DFT code", "energy_above_hull_meV_per_atom": 0, "magnetic_order": "none"}, "notes_on_the_results": {"notes": ["Every transition is moved up by 1.38 eV, which makes the least direct gap 10.36 eV, as in HSE06. The band gap in HSE06 is 10.33 eV, and without phonons nothing is absorbed between the two.", "The transition across r²SCAN's least direct gap, at Γ, is weak: its Kane energy 2|p|²/m is 0.05 eV, as a mean over polarisations (0.02 along a, 0.12 along b and 0.00 along c). That is summed over the 6 transitions within about 0.03 eV of the lowest. The first transition at that point whose mean Kane energy is 1 eV or more lies 0.65 eV higher.", "Direct absorption that is under 1 per μm, but can still matter in a thick piece, begins at the least direct gap of 10.36 eV.", "Some polarisation reaches 1 per μm at 10.98 eV, and at 11.10 eV all of them do, a spread of 0.12 eV. By axis, it is first reached at 11.10 eV along a, 10.98 eV along b and 11.01 eV along c.", "Up to 17 eV, the mean ε₂, smoothed, has a peak of 1.2 at 14.0 eV.", "The remaining notes are on the crystal's structure and ground state.", "Only estimates put some other structures of this formula higher, so one may still be lower. They rest partly on a stored DFT result in ABINIT's r²SCAN, shifted by a fit to the scale of our DFT code's r²SCAN, and partly on a structure that a learned potential relaxed, and DFT didn't."]}, "run_times": {"this_property": ["Our DFT code, HSE06 single point with band energies (24 atoms, 18 k-points, bands at 7 k-points): 31 s on 16 vCPUs (AMD EPYC).", "Our DFT code, r²SCAN single point with independent-particle optics, 2 runs (24 atoms, 54 k-points): 30 s (1 k-point for the optics, 66 empty bands) and 10 min (98 empty bands) on 4 vCPUs (AMD EPYC).", "Together these used 50 vCPU-minutes."]}}